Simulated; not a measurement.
{"title": "On LaCl₃(10-10), one La atom takes 2 acnac in exchange for the surface's halide", "sort": "ligand exchange", "process": "A model of a step in thermal atomic layer etching. Materials and reagents are varied systematically, so this pair needn't be a known or workable etch.", "surface": "LaCl₃(10-10). The reacting atom is one of the top La atoms, chosen for its low coordination. It starts with 8 Cl as neighbours, of which no Cl is terminal.", "notation": "Each energy is that of its equation's right side less the left, so it's negative where energy is released. What isn't in square brackets is a gas. acnac is 4-iminopent-2-en-2-olate.", "series": [{"series": "On chlorides, heavier halides and chlorinated surfaces, a metal atom takes 2 acnac in exchange for the surface's halide", "what_changes": "the surface", "here": "LaCl₃(10-10)"}, {"series": "On LaCl₃(10-10), one La atom takes 2 of an anionic ligand in exchange for the surface's halide", "what_changes": "the ligand", "here": "acnac"}, {"series": "On LaCl₃(10-10), one La atom takes one acnac after another", "what_changes": "their number", "here": 2}], "method": {"slab": "The slab was cut from the crystal, at r²SCAN+rVV10's lattice, as a stoichiometric and nonpolar one whose ending the learned potential PET-MAD chose. Both its sides were relaxed in r²SCAN+rVV10 before its lowest atoms were held. For this record DFT relaxed all but the 24 held atoms of the slab's 96 (La₂₄Cl₇₂), in a periodic cell of 14.92 by 15.09 Å at 60° (1.96 nm²) that is 32.5 Å high.", "dft": "Plane-wave PAW DFT in our DFT code, with a cutoff of 570 eV (around which the plane waves fade out), the Γ point alone, Gaussian smearing of 0.02 eV and a dipole correction. Each gas is one molecule in a box, at the same cutoff. Structures were converged on r²SCAN+rVV10's own forces, to 0.03 eV/Å unless a doubt says otherwise, by our optimiser, in which a learned potential only chooses the next point. Each energy is then a single point with a search for lower electronic states, magnetic ones included. The values in HSE06-D3(BJ), rev-vdW-DF2, RPBE and ωB97M-V are such single points on r²SCAN+rVV10's structures, and not those methods' own minima or saddles. RPBE has no dispersion term, so can put a state that dispersion binds, as it does a large adsorbed molecule, far too high.", "search": "Each changed surface was searched with the potential PET-MAD-S 1.6, learned from r²SCAN without spin, with D3(BJ) added, in 144 to 480 relaxations from random starts, short hot dynamics, ligands placed anew and hops of anions. Only forms in which every ligand is whole and bonded to the reacting atom, and no other metal atom has moved by over 1.6 Å, were counted. Those counts include a deeper search, from new starts and with more moves of anions, for the surface with 2 acnac on its La atom and 2 Cl fewer and the surface without its La atom and 3 Cl. The vacancy was also searched without the limit on moves, which gained 0.1 eV at most. Molecules' shapes and spins were searched with the learned potential OrbMol-v2. DFT relaxed the lowest one or few of each, and its own lowest is given. A lower form may exist.", "crystal": "The bulk crystal is LaCl₃ in the space group P6_3/m, relaxed in r²SCAN+rVV10, with a 4×4×5 mesh of k-points."}, "known_errors": ["This sort missed our check against the temperatures at which chlorosilanes and TiCl₄ begin to etch fluoride powders, which tests only an order. Over 17 cases, the energy of an atom's whole removal from one flat face in r²SCAN+rVV10 put 28 of 38 like pairs (74%) in the measured order, where the mark was 75% and chance gives 50%. Those cases rest on seven slabs, and no other ligand or sort of surface was tested.", "A search with twice the effort and another seed led DFT to a form of one of the changed surfaces over 0.1 eV lower in 11 of 46 repeated cases (by up to 1.33 eV). Those repeats were made without any deeper search. On halides, slabs with 1.5 to 2.1 times the atoms changed 12 cases' energies by 0.076 eV on average (2.1% of their mean size), and by at most 0.22. VASP, on the same structures and where it found the same total moments, changed 26 cases' energies by 0.035 eV on average (1.3% of their mean size), and by at most 0.18. A finer k-mesh changed 24 cases' energies by 0.007 eV on average (0.2% of their mean size), and by at most 0.08.", "With two or more ligands on the atom, one search alone can miss a far lower form. ", "Molecules and crystals passed our check of the changes between like cases, against measured or tabulated enthalpies, which include the vibrations that these energies lack. r²SCAN+rVV10's mean errors, with their shares of the enthalpies' mean size, were 0.17 eV (5%) for 19 sublimations of halides, 0.10 eV (9%) for 13 gaseous dimers and adducts, 0.31 eV (33%) for 9 gas reactions that each exchange two to four F for Cl (half of it from InF₃ alone) and 0.33 eV (35%) for 4 reactions that form gaseous acetylacetonates. In the first two groups its values mostly lie above the enthalpies. On r²SCAN+rVV10's structures the four shares were 4, 8, 50 and 52% in HSE06-D3(BJ); 11, 10, 39 and 46% in rev-vdW-DF2; 43, 42, 41 and 53% in RPBE; 4, 5, 35 and 24% in ωB97M-V.", "Energies are electronic ones, extrapolated to no smearing, with no zero-point, thermal or entropy terms and no spin–orbit coupling. They hold for this slab and coverage, and the slab's size wasn't varied for this case.", "These are differences between minima. No barrier was calculated, nor any decomposition of the ligands, and each gas is the one written molecule, though some would condense or form larger ones."], "values": [{"quantity": "energy to take up the last ligand from its acid", "definition": "[the surface with 1 acnac on its La atom and 1 Cl fewer] + Hacnac → [the surface with 2 acnac on its La atom and 2 Cl fewer] + HCl", "eV": {"r²SCAN+rVV10": 0.04, "HSE06-D3(BJ)": 0.04, "rev-vdW-DF2": 0.06, "RPBE": 0.79, "ωB97M-V": -0.09}, "agreement": "The 4 methods with dispersion disagree on the sign, and span 0.15 eV. RPBE, without dispersion, has the same sign as r²SCAN+rVV10."}, {"quantity": "energy for the atom to leave with its ligands", "definition": "[the surface with 2 acnac on its La atom and 2 Cl fewer] → [the surface without its La atom and 3 Cl] + LaCl(acnac)₂", "eV": {"r²SCAN+rVV10": 4.8, "HSE06-D3(BJ)": 4.94, "rev-vdW-DF2": 4.31, "RPBE": 0.98, "ωB97M-V": 5.38}, "agreement": "The 4 methods with dispersion agree on the sign, and span 1.07 eV, or 22% of r²SCAN+rVV10's value. RPBE, without dispersion, has the same sign as r²SCAN+rVV10."}, {"quantity": "energy for the atom to leave as its plain halide", "definition": "[the starting surface] → [the surface without its La atom and 3 Cl] + LaCl₃", "eV": {"r²SCAN+rVV10": 4.93, "HSE06-D3(BJ)": 5.1, "rev-vdW-DF2": 4.51, "RPBE": 2.21, "ωB97M-V": 5.44}, "agreement": "The 4 methods with dispersion agree on the sign, and span 0.93 eV, or 19% of r²SCAN+rVV10's value. RPBE, without dispersion, has the same sign as r²SCAN+rVV10."}, {"quantity": "energy of the whole removal from this site", "definition": "[the starting surface] + 2 Hacnac → [the surface without its La atom and 3 Cl] + LaCl(acnac)₂ + 2 HCl", "eV": {"r²SCAN+rVV10": 4.86, "HSE06-D3(BJ)": 5.01, "rev-vdW-DF2": 4.42, "RPBE": 2.44, "ωB97M-V": 5.17}, "agreement": "The 4 methods with dispersion agree on the sign, and span 0.75 eV, or 15% of r²SCAN+rVV10's value. RPBE, without dispersion, has the same sign as r²SCAN+rVV10."}, {"quantity": "energy of the whole removal from the bulk crystal", "definition": "[one La atom's share of the bulk crystal] + 2 Hacnac → LaCl(acnac)₂ + 2 HCl", "eV": {"r²SCAN+rVV10": 3.42, "HSE06-D3(BJ)": 3.56, "rev-vdW-DF2": 3.1, "RPBE": 1.73, "ωB97M-V": 3.53}, "agreement": "The 4 methods with dispersion agree on the sign, and span 0.46 eV, or 13% of r²SCAN+rVV10's value. RPBE, without dispersion, has the same sign as r²SCAN+rVV10."}], "states": {"about": "All of these are r²SCAN+rVV10's, unless a key names another method. An atom's number is its place in the cell, and a bonded neighbour is any atom within about 1.3 times the sum of the covalent radii. A slab's gap and edges are those of the whole thin slab at its k-points, surface states and underside included, so they aren't the material's own. Where a molecule has no bound empty level, its LUMO is a state of its box. The dipole is the whole cell's, and is positive where its positive end is on top. Numbers differ from state to state. Positions are those of the reacting atom, its ligands and their bonded neighbours, or of the atoms around a vacancy, with the vacuum along +z.", "each": [{"state": "the starting surface", "formula": "La₂₄Cl₇₂", "bonded_neighbours_Å": {"La22": "8 Cl at 2.87 to 3.00"}, "bonds_that_tie_it_to_the_surface_Å": {"La22": [2.87, 2.87, 2.89, 2.93, 2.95, 2.95, 3.0, 3.0]}, "bader_charges_e": {"La22": 2.14}, "gap_eV": {"r²SCAN+rVV10": 4.34, "HSE06-D3(BJ)": 5.71}, "band_edges_from_the_vacuum_eV": {"r²SCAN+rVV10": {"highest_filled": -8.01, "lowest_empty": -3.68}, "HSE06-D3(BJ)": {"highest_filled": -8.57, "lowest_empty": -2.87}}, "dipole_e_Å": -0.01, "positions_Å": "La22 11.19 1.09 16.20; Cl56 10.42 -1.09 14.37; Cl57 13.23 -1.09 16.48; Cl65 12.98 1.09 13.88; Cl75 10.42 3.28 14.37; Cl76 13.23 3.28 16.48; Cl77 8.31 1.09 15.90; Cl85 10.32 -1.09 17.85; Cl89 10.31 3.28 17.85"}, {"state": "the surface with 1 acnac on its La atom and 1 Cl fewer", "formula": "La₂₄C₅H₈NOCl₇₁", "other_starts_relaxed_by_dft_lie_higher_by_eV": [0.0, 0.0, 0.11], "bonded_neighbours_Å": {"La22": "O96 2.55, Cl56 2.89, Cl77 2.89, Cl88 2.90, Cl57 2.92, Cl65 2.94, Cl75 2.97, Cl76 3.02"}, "bonds_that_tie_it_to_the_surface_Å": {"La22": [2.89, 2.89, 2.9, 2.92, 2.94, 2.97, 3.02]}, "ligands'_bonds_to_metal_atoms_Å": ["acnac: O96–La14 2.56, O96–La22 2.55, N102–La14 2.45"], "rise_from_its_starting_place_Å": -0.04, "bader_charges_e": {"La22": 2.17, "O96": -1.29, "N102": -1.3, "sum over the ligands": -0.65}, "gap_eV": {"r²SCAN+rVV10": 3.24, "HSE06-D3(BJ)": 4.41}, "dipole_e_Å": 0.82}, {"state": "the surface with 2 acnac on its La atom and 2 Cl fewer", "formula": "La₂₄C₁₀H₁₆N₂O₂Cl₇₀", "other_starts_relaxed_by_dft_lie_higher_by_eV": [0.01, 0.09, 0.23], "bonded_neighbours_Å": {"La22": "N101 2.46, O95 2.60, O110 2.74, Cl77 2.91, Cl56 2.99, Cl65 2.99, Cl57 2.99, Cl75 3.01, Cl76 3.04"}, "bonds_that_tie_it_to_the_surface_Å": {"La22": [2.91, 2.99, 2.99, 2.99, 3.01, 3.04]}, "ligands'_bonds_to_metal_atoms_Å": ["acnac: O95–La20 2.60, O95–La22 2.60, N101–La22 2.46", "acnac: O110–La14 2.46, O110–La22 2.74, N116–La14 2.47"], "rise_from_its_starting_place_Å": 0.08, "bader_charges_e": {"La22": 2.19, "O95": -1.28, "N101": -1.3, "O110": -1.28, "N116": -1.29, "sum over the ligands": -1.35}, "gap_eV": {"r²SCAN+rVV10": 3.16, "HSE06-D3(BJ)": 4.12}, "band_edges_from_the_vacuum_eV": {"r²SCAN+rVV10": {"highest_filled": -5.61, "lowest_empty": -2.45}, "HSE06-D3(BJ)": {"highest_filled": -6.04, "lowest_empty": -1.91}}, "dipole_e_Å": 1.39, "positions_Å": "La14 11.22 -3.22 16.35; La20 11.18 5.39 16.14; La22 11.19 1.11 16.28; Cl56 10.42 -1.08 14.40; Cl57 13.28 -1.02 16.45; Cl65 12.99 1.13 13.89; Cl75 10.41 3.28 14.34; Cl76 13.24 3.35 16.47; Cl77 8.30 1.13 15.94; O95 10.44 3.29 17.49; C96 10.03 3.35 18.73; C97 8.91 4.31 19.02; C98 10.55 2.60 19.77; C99 11.58 1.62 19.71; C100 12.18 1.22 21.03; N101 12.00 1.08 18.61; H102 8.65 4.31 20.08; H103 9.17 5.33 18.73; H104 8.04 4.02 18.43; H105 10.16 2.82 20.75; H106 12.71 2.06 21.48; H107 11.39 0.93 21.73; H108 12.87 0.39 20.91; H109 12.74 0.41 18.76; O110 10.41 -1.21 17.49; C111 9.92 -1.28 18.71; C112 8.70 -0.45 18.98; C113 10.45 -2.04 19.73; C114 11.66 -2.81 19.70; C115 12.20 -3.25 21.03; N116 12.26 -3.15 18.59; H117 8.38 -0.52 20.01; H118 8.90 0.60 18.75; H119 7.90 -0.77 18.32; H120 9.96 -1.97 20.69; H121 12.21 -2.42 21.74; H122 11.54 -4.02 21.43; H123 13.20 -3.66 20.94; H124 13.12 -3.65 18.75"}, {"state": "Hacnac", "formula": "C₅H₉NO", "bonded_neighbours_Å": {"H1": "N8 1.02"}, "bader_charges_e": {"H1": 0.51, "O2": -1.21, "N8": -1.28}}, {"state": "HCl", "formula": "HCl", "bonded_neighbours_Å": {"H1": "Cl2 1.28"}, "bader_charges_e": {"H1": 0.29, "Cl2": -0.29}}, {"state": "the surface without its La atom and 3 Cl", "formula": "La₂₃Cl₆₉", "other_starts_relaxed_by_dft_lie_higher_by_eV": [0.01, 0.19, 0.56], "bonded_neighbours_Å": {"Cl55": "La13 2.77, La14 2.88", "Cl73": "La21 2.77, La20 2.88", "Cl63": "La17 2.80, La16 2.80", "Cl85": "La20 2.76, La16 2.98", "Cl81": "La14 2.76, La17 2.98", "La14": "Cl81 2.76, Cl54 2.85, Cl55 2.88, Cl59 2.89, Cl82 2.90, Cl56 2.90, Cl76 2.94", "La20": "Cl85 2.76, Cl61 2.85, Cl73 2.88, Cl84 2.89, Cl68 2.89, Cl70 2.90, Cl69 2.93", "La16": "9 Cl at 2.80 to 3.09"}, "gap_eV": {"r²SCAN+rVV10": 4.16, "HSE06-D3(BJ)": 5.48}, "dipole_e_Å": 0.16, "positions_Å": "La14 18.58 9.74 15.98; La16 22.20 16.32 14.21; La20 18.58 18.67 15.98; Cl55 17.50 12.23 15.02; Cl63 20.38 14.20 14.05; Cl73 17.50 16.18 15.02; Cl81 20.50 11.62 16.61; Cl85 20.50 16.79 16.61"}, {"state": "LaCl(acnac)₂", "formula": "LaC₁₀H₁₆N₂O₂Cl", "bonded_neighbours_Å": {"La1": "O3 2.32, O18 2.32, N24 2.52, N9 2.52, Cl2 2.67"}, "bader_charges_e": {"La1": 2.18, "Cl2": -0.77, "O3": -1.27, "N9": -1.29, "O18": -1.27, "N24": -1.29}, "homo_lumo_gap_eV": {"r²SCAN+rVV10": 3.39, "HSE06-D3(BJ)": 4.19}, "positions_Å": "La1 9.23 8.38 10.62; Cl2 7.60 6.39 9.92; O3 8.96 9.00 12.84; C4 8.51 9.96 13.57; C5 8.55 9.72 15.05; C6 8.00 11.14 13.06; C7 7.91 11.50 11.69; C8 7.36 12.87 11.41; N9 8.27 10.72 10.70; H10 7.99 8.81 15.28; H11 9.58 9.54 15.36; H12 8.14 10.56 15.62; H13 7.65 11.88 13.78; H14 7.98 13.63 11.88; H15 7.31 13.07 10.34; H16 6.36 12.97 11.83; H17 8.14 11.19 9.81; O18 10.56 9.10 8.87; C19 11.79 9.10 8.48; C20 12.04 9.70 7.13; C21 12.84 8.58 9.22; C22 12.74 7.99 10.50; C23 14.05 7.54 11.11; N24 11.62 7.83 11.16; H25 13.09 9.67 6.84; H26 11.70 10.74 7.13; H27 11.44 9.17 6.38; H28 13.83 8.64 8.78; H29 14.71 8.40 11.25; H30 13.90 7.05 12.07; H31 14.56 6.85 10.44; H32 11.80 7.40 12.07"}, {"state": "LaCl₃", "formula": "LaCl₃", "bonded_neighbours_Å": {"La1": "Cl3 2.58, Cl4 2.58, Cl2 2.58"}, "bader_charges_e": {"La1": 2.07, "Cl4": -0.69}}]}, "run_times": ["r²SCAN+rVV10 relaxation in our DFT code, with the learned potential PET-MAD choosing the steps, 17 runs (92 to 124 atoms): 38 to 523 s each on 16 vCPUs (AMD EPYC, Intel Xeon).", "r²SCAN+rVV10 single point in our DFT code, with a search for lower electronic states, 17 runs (92 to 124 atoms): 76 to 355 s each on 16 vCPUs (AMD EPYC, AMD EPYC 9755, Intel Xeon).", "search for low forms with the learned potential PET-MAD and D3(BJ), 7 runs (92 to 124 atoms): 737 to 2,479 s each on 16 vCPUs (AMD EPYC, Intel Xeon).", "search for low forms with the learned potential PET-MAD and D3(BJ) (96 atoms): 1,406 s on 32 vCPUs (AMD EPYC).", "rev-vdW-DF2 single point in our DFT code, with a search for lower electronic states, 5 runs (92 to 124 atoms): 58 to 300 s each on 16 vCPUs (AMD EPYC, AMD EPYC 9755, Intel Xeon Platinum 8375C).", "RPBE single point in our DFT code, with a search for lower electronic states, 5 runs (92 to 124 atoms): 40 to 120 s each on 16 vCPUs (AMD EPYC, Intel Xeon).", "HSE06-D3(BJ) single point in our DFT code, with a search for lower electronic states, 3 runs (92 to 96 atoms): 18 to 22 s each on one H200.", "ωB97M-V single point in our DFT code, with a search for lower electronic states, 3 runs (96 to 124 atoms): 46 to 70 s each on one H100.", "HSE06-D3(BJ) single point in our DFT code, with a search for lower electronic states, 2 runs (110 to 124 atoms): 26 to 29 s each on one H100.", "search for a molecule's low forms with the learned potential OrbMol-v2, 4 runs (2 to 32 atoms): 9 to 151 s each on 8 vCPUs (AMD EPYC, Intel Xeon).", "r²SCAN+rVV10 relaxation of a molecule in our DFT code, with the learned potential OrbMol-v2 choosing the steps, 4 runs (2 to 32 atoms): 13 to 151 s each on 16 vCPUs (AMD EPYC, Intel Xeon).", "r²SCAN+rVV10 single point of a molecule in our DFT code, with a search for lower electronic states, 3 runs (2 to 16 atoms): 37 to 53 s each on 8 vCPUs (AMD EPYC).", "rev-vdW-DF2 single point of a molecule in our DFT code, with a search for lower electronic states, 3 runs (2 to 16 atoms): 21 to 33 s each on 8 vCPUs (AMD EPYC).", "RPBE single point of a molecule in our DFT code, with a search for lower electronic states, 3 runs (2 to 16 atoms): 9 to 18 s each on 8 vCPUs (AMD EPYC).", "HSE06-D3(BJ) single point of a molecule in our DFT code, with a search for lower electronic states (16 atoms): 19 s on one H200.", "ωB97M-V single point of a molecule in our DFT code, with a search for lower electronic states (16 atoms): 20 s on one H200.", "HSE06-D3(BJ) single point of a molecule in our DFT code, with a search for lower electronic states, 2 runs (2 to 4 atoms): 17 to 31 s each on 8 vCPUs (AMD EPYC).", "ωB97M-V single point of a molecule in our DFT code, with a search for lower electronic states, 2 runs (2 to 4 atoms): 60 to 78 s each on 8 vCPUs (AMD EPYC).", "ωB97M-V single point in our DFT code, with a search for lower electronic states, 2 runs (92 atoms): 45 to 48 s each on one H200.", "r²SCAN+rVV10 single point of a molecule in our DFT code, with a search for lower electronic states (32 atoms): 89 s on 16 vCPUs (AMD EPYC).", "rev-vdW-DF2 single point of a molecule in our DFT code, with a search for lower electronic states (32 atoms): 124 s on 16 vCPUs (Intel Xeon).", "RPBE single point of a molecule in our DFT code, with a search for lower electronic states (32 atoms): 42 s on 16 vCPUs (Intel Xeon).", "HSE06-D3(BJ) single point of a molecule in our DFT code, with a search for lower electronic states (32 atoms): 16 s on one H100.", "ωB97M-V single point of a molecule in our DFT code, with a search for lower electronic states (32 atoms): 60 s on one H100.", "r²SCAN+rVV10 single point of the bulk crystal in our DFT code, with a search for lower electronic states (8 atoms): 7 s on 16 vCPUs (AMD EPYC).", "rev-vdW-DF2 single point of the bulk crystal in our DFT code, with a search for lower electronic states (8 atoms): 5 s on 16 vCPUs (AMD EPYC).", "RPBE single point of the bulk crystal in our DFT code, with a search for lower electronic states (8 atoms): 5 s on 16 vCPUs (AMD EPYC).", "HSE06-D3(BJ) single point of the bulk crystal in our DFT code, with a search for lower electronic states (8 atoms): 97 s on 16 vCPUs (AMD EPYC).", "ωB97M-V single point of the bulk crystal in our DFT code, with a search for lower electronic states (8 atoms): 18 s on one H200."]}